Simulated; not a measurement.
{"formula": "CuSbBO5", "space_group": "C2/c", "property": "effective masses", "method": {"name": "r²SCAN without spin–orbit coupling or phonons, as the bare bands' conductivity masses, averaged over each edge's carriers at 300 K", "program": "The DFT code and BoltzTraP2 26.3.1"}, "notes": ["A carrier's mass is the harmonic mean over directions.", "The distance to the next band is the least at one k-point, among the states within 0.1 eV of the edge.", "The moments are held in their order, which a real crystal may have lost at 300 K. Another order, even of nearly the same energy, can halve or double a heavy mass.", "Coordinates of k are in the reciprocal axes of the conventional cell.", "The remaining notes are on the crystal's structure and ground state.", "r²SCAN can choose the wrong magnetic order, or give one to a crystal that really has none."], "caution": "Some of these results are doubtful; see the notes after them.", "values": {"electron_mass_mₑ": 14, "electron_masses_by_direction_mₑ": {"along b": 12, "along a": 13, "normal to the ab plane": 22}, "electron_density_of_states_mass_mₑ": 9.7, "effective_density_of_conduction_states_at_300_K_per_cm3": 7.6e+20, "conduction_bottom_at": "zone-boundary point k = (1, 0, −0.5)", "distance_to_the_next_conduction_band_of_its_spin_eV": 2.58, "hole_mass_mₑ": 9.0, "hole_masses_by_direction_mₑ": {"normal to the bc plane": 8.5, "along b": 8.6, "along c": 10}, "hole_density_of_states_mass_mₑ": 9.0, "effective_density_of_valence_states_at_300_K_per_cm3": 6.8e+20, "valence_top_at": "zone-boundary point k = (0, 1, 0)", "distance_to_the_next_valence_band_of_its_spin_eV": 0.14}, "structure": {"cell": {"a": 6.759, "b": 7.81, "c": 7.136, "beta": 117.69}, "sites": [["Cu", "4e", 0, 0.3526, 0.25], ["Sb", "4a", 0, 0, 0], ["B", "4e", 0, 0.6776, 0.25], ["O", "4e", 0, 0.1082, 0.25], ["O", "8f", 0.0855, 0.2242, 0.6321], ["O", "8f", 0.1737, 0.4523, 0.891]], "relaxed_in": "r²SCAN", "starting_structure": "a calculated one from the Alexandria database"}, "ground_state": {"method": "r²SCAN", "program": "dft", "energy_above_hull_meV_per_atom": 92, "magnetic_order": "antiferromagnetic"}, "notes_on_the_results": {"notes": ["HSE06 puts the valence top at Γ, so the holes' masses may differ from these.", "The gap of these bands, 1.28 eV, is well under HSE06's, 3.61, but HSE06 can overstate the gaps of such compounds, so either may be the nearer.", "The remaining notes are on the crystal's structure and ground state.", "Without a U, the gap in r²SCAN of a compound with moments on an open d shell can be several times too narrow."], "on_the_method": {"known_error": "We have no test on magnets or on bands as narrow as its electrons' and holes', whose masses depend strongly on the functional, and whose real carriers often hop as small polarons."}}, "run_times": {"this_property": ["r²SCAN single point with band energies, 4 runs (16 atoms, 256 k-points, spin-polarised): from 34 s (bands at 106 k-points) to 59 s (bands at 320 k-points) on 16 vCPUs (AMD EPYC), summing to 3.2 min.", "BoltzTraP2, band interpolation and Boltzmann transport (16 atoms, 10 bands, 302 irreducible k-points): 10 s on 4 vCPUs (AMD EPYC).", "Together these used 52 vCPU-minutes."]}}